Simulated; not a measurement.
{"material": "amorphous Zr₅₄Ti₂₆Al₂₀ oxide", "family": "amorphous high-κ oxides", "design": {"base": "Zr", "second": "Al", "second_percent": 20, "third": "Ti", "third_percent": 26, "fourth": null, "fourth_percent": 0, "nitrogen": 0}, "nominal_atomic_percent": {"Al": 6.9, "O": 65.52, "Ti": 8.97, "Zr": 18.62}, "method": "One cell of this glass, which learned potentials quenched from the melt and DFT then relaxed. One cell's values scatter about the glass's. Springs kept the hot anions from pairing. So fast a quench leaves more disorder than a real glass has, and the composition may really crystallise or unmix. VASP then calculated the cells in r²SCAN+rVV10 at one k-point, without spin. A cell counts as relaxed if no force is over 0.15 eV/Å. A learned potential proposes how the ions follow a strain or a field, and directions in which it slides are pinned. That can leave one cell's modulus a fifth too high. The moduli are Voigt's averages, an upper bound. Neighbours are counted within 1.32 times the cation's usual distance to its three nearest anions, and their means are over the cations. The mean bond length averages each kind of bond's median. The formation energy is from the elements' crystals and molecules, whose runs had their own cutoff and k-meshes, with no correction. The electrons' responses are plain r²SCAN's. The spectrum is of independent electrons on a finer mesh, with the empty bands raised by HSE06's shift. Tauc's line is fitted where α is 30,000 to 200,000 per cm, and no gap is given where it ends well below the cells' lowest transitions. The index is at 633 nm, from ε∞ in a finite field, with that spectrum's dispersion.", "check_against_measurements": {"summary": "Against measurements on dense films and bulk glasses of oxides and oxynitrides, this method's mean error, and its root-mean-square error in a change, were: density 1% low and 5% (45 cases); Young's modulus 18% low and 21% (29 cases); index 1% high and 3% (34 cases); dielectric constant κ 3% low and 37% (76 cases); Tauc gap 13% low and 23% (31 cases, and 1 with no value). Over amorphous materials of all sorts, they were 1% high and 2% for 50 bond lengths, and 1% high and 13% for 53 coordination numbers. No formation energy or thermal conductivity was compared.", "properties": {"density": {"bar": "met", "least_change_taken_as_resolved": "12%"}, "Young's modulus": {"bar": "missed, with an error in a change of 21% (23% among films), against a bar of 11% and 64% for predicting no change", "least_change_taken_as_resolved": "26%"}, "refractive index": {"bar": "missed, with an error in a change of 4.1% among films, against a bar of 3.5% and 19% for predicting no change", "least_change_taken_as_resolved": "7%"}, "dielectric constant κ": {"bar": "missed, with an error in a change of 37% (45% among films), against a bar of 15% and 90% for predicting no change", "least_change_taken_as_resolved": "57%"}, "Tauc gap": {"bar": "missed, with an error in a change of 23%, against a bar of 9% and 39% for predicting no change", "least_change_taken_as_resolved": "26%"}, "mean bond length": {"bar": "missed, with an error in a change of 2.7% among films, against a bar of 2% and 22% for predicting no change", "least_change_taken_as_resolved": "4%"}, "mean coordination number": {"bar": "missed, with an error in a change of 13% (15% among films), against a bar of 10% and 69% for predicting no change", "least_change_taken_as_resolved": "17%"}}}, "known_limit": "In the comparison with measurements, five of nine films with much La or Zr had a calculated κ of 1.6 to 1.8 times the measured one, though two of LaLuO₃ had a third too little. So a rise in κ that comes from adding either may not be real.", "atoms_in_the_cell": {"Al": 8, "O": 66, "Ti": 9, "Zr": 18}, "density_g_per_cm3": 4.794, "youngs_modulus_gpa": 151.7, "mean_coordination": 5.914, "mean_bond_length_angstrom": 2.026, "formation_energy_ev_per_atom": -3.479, "bulk_modulus_gpa": 131.817, "shear_modulus_gpa": 57.981, "failures": [], "structure_from_the_learned_potential": {"cubic_cell_side_angstrom": 10.51, "positions_angstrom": {"Al": [[6.577, 4.188, 3.61], [1.192, 5.162, 2.371], [2.104, 2.375, 9.743], [3.605, 3.112, 2.267], [2.356, 0.421, 5.802], [8.888, 8.404, 2.109], [6.256, 6.788, 8.587], [3.822, 7.414, 10.108]], "O": [[0.936, 8.21, 5.176], [6.464, 10.178, 6.066], [10.302, 6.004, 6.55], [3.185, 9.128, 2.323], [2.766, 10.056, 7.521], [0.697, 5.862, 3.966], [2.707, 4.828, 6.185], [8.807, 6.664, 2.801], [4.89, 7.962, 8.856], [7.591, 8.133, 8.955], [3.083, 6.748, 4.215], [0.021, 8.817, 2.831], [1.673, 10.417, 4.144], [0.262, 9.034, 8.853], [1.316, 3.794, 8.845], [1.93, 2.979, 0.933], [0.424, 2.979, 3.638], [7.131, 8.136, 1.4], [8.003, 0.301, 9.02], [5.1, 5.379, 7.891], [4.58, 7.311, 1.167], [0.37, 3.406, 6.11], [9.06, 9.18, 6.509], [5.778, 8.197, 4.08], [1.568, 6.665, 1.496], [6.136, 7.693, 6.542], [9.543, 2.243, 8.646], [3.554, 1.419, 2.77], [9.549, 7.509, 0.615], [9.91, 6.133, 9.058], [3.638, 7.644, 6.385], [3.68, 2.849, 8.953], [0.585, 0.448, 6.263], [3.183, 0.728, 10.304], [7.588, 5.872, 7.738], [6.608, 2.578, 8.736], [8.584, 10.019, 1.12], [6.81, 1.741, 0.67], [5.362, 0.31, 8.321], [4.963, 3.226, 3.524], [8.533, 1.178, 6.47], [1.048, 1.031, 9.075], [4.646, 3.379, 0.868], [2.53, 4.233, 3.118], [5.47, 5.713, 3.12], [10.315, 4.551, 1.465], [8.515, 4.438, 4.195], [5.701, 9.98, 0.327], [0.839, 0.781, 1.589], [9.141, 2.191, 1.158], [5.99, 0.224, 3.021], [5.891, 2.261, 6.296], [7.248, 2.374, 3.928], [1.952, 6.525, 8.261], [8.298, 7.123, 5.405], [2.447, 8.497, 10.182], [8.61, 4.124, 9.803], [9.437, 1.005, 3.763], [8.457, 3.712, 6.735], [6.102, 4.836, 5.321], [6.634, 5.965, 10.228], [3.646, 5.645, 10.139], [4.047, 10.446, 5.412], [2.786, 2.15, 5.391], [7.193, 4.516, 1.843], [8.232, 9.286, 3.746]], "Ti": [[7.229, 8.683, 5.206], [6.847, 1.057, 7.37], [8.223, 2.358, 9.968], [9.355, 5.999, 4.368], [0.297, 2.563, 1.83], [2.281, 0.23, 2.458], [7.376, 9.392, 10.321], [1.846, 3.583, 4.973], [2.144, 10.081, 9.2]], "Zr": [[5.339, 5.33, 1.103], [0.698, 7.335, 10.031], [4.745, 9.227, 7.043], [9.881, 0.329, 7.915], [9.211, 2.651, 5.05], [5.099, 1.597, 10.025], [1.831, 6.717, 6.169], [10.157, 9.803, 4.705], [5.399, 8.87, 2.117], [5.171, 1.461, 4.456], [8.958, 7.306, 7.468], [1.794, 7.859, 3.183], [10.003, 4.253, 8.028], [6.546, 4.14, 7.133], [4.945, 6.531, 4.99], [8.551, 5.586, 0.782], [7.835, 0.981, 2.424], [3.171, 4.783, 8.382]]}}, "structure_relaxed_by_dft": {"cubic_cell_side_angstrom": 10.502, "positions_angstrom": {"Al": [[6.575, 4.184, 3.608], [1.2, 5.182, 2.37], [2.112, 2.369, 9.723], [3.598, 3.106, 2.253], [2.348, 0.415, 5.788], [8.882, 8.4, 2.111], [6.248, 6.798, 8.556], [3.828, 7.421, 10.114]], "O": [[0.908, 8.195, 5.187], [6.45, 10.168, 6.062], [10.293, 5.987, 6.551], [3.2, 9.136, 2.309], [2.752, 10.063, 7.505], [0.704, 5.843, 3.978], [2.727, 4.822, 6.167], [8.812, 6.653, 2.795], [4.887, 7.968, 8.854], [7.585, 8.137, 8.946], [3.08, 6.755, 4.209], [0.022, 8.815, 2.822], [1.679, 10.366, 4.127], [0.246, 9.019, 8.839], [1.322, 3.788, 8.844], [1.95, 2.966, 0.925], [0.429, 2.956, 3.635], [7.127, 8.121, 1.405], [7.998, 0.309, 9.026], [5.096, 5.393, 7.859], [4.584, 7.309, 1.174], [0.381, 3.4, 6.101], [9.034, 9.181, 6.515], [5.774, 8.176, 4.101], [1.566, 6.689, 1.505], [6.137, 7.682, 6.564], [9.548, 2.246, 8.632], [3.542, 1.418, 2.777], [9.531, 7.516, 0.611], [9.891, 6.122, 9.067], [3.626, 7.638, 6.385], [3.689, 2.848, 8.926], [0.575, 0.455, 6.243], [3.18, 0.738, 10.292], [7.59, 5.866, 7.733], [6.613, 2.571, 8.721], [8.575, 10.014, 1.139], [6.811, 1.741, 0.664], [5.348, 0.304, 8.322], [4.964, 3.22, 3.504], [8.518, 1.187, 6.48], [1.045, 1.026, 9.072], [4.645, 3.372, 0.858], [2.53, 4.235, 3.103], [5.46, 5.713, 3.13], [10.325, 4.552, 1.458], [8.518, 4.437, 4.19], [5.688, 9.962, 0.337], [0.823, 0.783, 1.582], [9.146, 2.192, 1.149], [5.992, 0.226, 3.027], [5.878, 2.252, 6.298], [7.248, 2.382, 3.934], [1.93, 6.512, 8.253], [8.296, 7.106, 5.413], [2.447, 8.495, 10.165], [8.594, 4.118, 9.792], [9.415, 0.991, 3.767], [8.455, 3.716, 6.727], [6.108, 4.811, 5.319], [6.627, 5.966, 10.209], [3.65, 5.652, 10.127], [4.038, 10.433, 5.399], [2.783, 2.143, 5.378], [7.196, 4.524, 1.844], [8.225, 9.238, 3.752]], "Ti": [[7.23, 8.665, 5.222], [6.831, 1.041, 7.361], [8.231, 2.35, 9.956], [9.354, 5.996, 4.371], [0.309, 2.578, 1.818], [2.273, 0.237, 2.44], [7.359, 9.378, 10.326], [1.847, 3.585, 4.963], [2.15, 10.081, 9.194]], "Zr": [[5.338, 5.335, 1.107], [0.699, 7.336, 10.02], [4.732, 9.223, 7.034], [9.868, 0.323, 7.912], [9.207, 2.645, 5.048], [5.097, 1.605, 10.016], [1.821, 6.704, 6.162], [10.139, 9.788, 4.697], [5.393, 8.866, 2.148], [5.163, 1.466, 4.46], [8.957, 7.303, 7.472], [1.808, 7.883, 3.19], [9.997, 4.253, 8.022], [6.544, 4.13, 7.147], [4.939, 6.499, 5.009], [8.543, 5.599, 0.767], [7.824, 1.002, 2.413], [3.165, 4.786, 8.376]]}}, "run_times": ["melt and quench on the learned potential PET-MAD-S 1.6 (with VASP's single points, to correct its pressure), 6 runs (96 to 104 atoms): 6,391 to 9,995 s each on 4 vCPUs (AMD EPYC).", "r²SCAN+rVV10 relaxation in VASP, 6 runs (96 to 104 atoms): 311 to 1,532 s each on 16 vCPUs (AMD EPYC, Intel Xeon).", "r²SCAN response to a field in VASP, 4 runs (96 to 104 atoms): 1,433 to 2,203 s each on 16 vCPUs (AMD EPYC, Intel Xeon).", "r²SCAN+rVV10 force constants in VASP, 4 runs (96 to 104 atoms): 707 to 1,007 s each on 16 vCPUs (AMD EPYC).", "r²SCAN+rVV10 elastic constants in VASP, 6 runs (96 to 104 atoms): 823 to 1,459 s each on 16 vCPUs (AMD EPYC).", "HSE06 levels in VASP, 4 runs (96 to 104 atoms): 268 to 419 s each on 16 vCPUs (AMD EPYC).", "r²SCAN optical spectrum in VASP, 4 runs (96 to 104 atoms): 644 to 2,289 s each on 16 vCPUs (AMD EPYC)."]}